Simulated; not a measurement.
{"formula": "Ba2Sn3S8", "space_group": "C2/m", "property": "phonon spectrum", "method": {"name": "harmonic phonons by finite displacements in r²SCAN+rVV10", "program": "The DFT code for the forces and phonopy 4.13 for the interpolation, with our own scripts for the force constants and sums", "known_error": "In our tests of r²SCAN on insulators without moments, the highest optical frequency at Γ, without any longitudinal shift, was typically 1.3% from the measured one (91 crystals) and the entropy at 298 K 1.2% (62), with nine in ten within about 6 and 4%, but one soft polar mode was 30% too low."}, "notes": ["The force constants are from frozen waves at 6 distinct wavevectors, on a superlattice that is at least 13 Å across.", "The LO–TO splitting is from Born charges and ε∞ found by perturbation theory with r²SCAN.", "The optical frequencies at Γ are without the shift of the longitudinal modes.", "The sums over the modes are given whether or not the crystal survives to each temperature, and leave out anharmonicity and thermal expansion.", "An instability between the calculated wavevectors could be missed, as could a weak one to a uniform strain.", "The Debye temperature is that of a Debye spectrum with the same mean frequency, and can lie far from the usual one, which rests on the sound waves.", "Wavevectors q are in the reciprocal axes of the conventional cell.", "The values leave out spin–orbit coupling.", "The remaining notes are on the crystal's structure and ground state.", "The gap in r²SCAN+rVV10 is typically 20 to 30% too narrow, by our tests."], "caution": "Some of these results are doubtful; see the notes after them.", "values": {"has_imaginary_modes": false, "highest_frequency_cm-1": 357, "optical_frequencies_at_gamma_cm-1": [60, 62, 69, 71, 76, 89, 89, 112, 114, 123, 124, 134, 146, 157, 162, 168, 173, 186, 188, 197, 201, 212, 225, 232, 264, 267, 268, 282, 284, 297, 300, 301, 305, 327, 335, 338], "highest_longitudinal_frequency_at_gamma_cm-1": 357, "frequencies_at_zone_boundary_cm-1": {"q = (1, 0, 0)": [29, 41, 43, 62, 66, 72, 73, 81, 84, 95, 99, 106, 112, 135, 140, 143, 159, 162, 167, 170, 185, 188, 196, 202, 211, 222, 235, 261, 263, 276, 284, 286, 298, 298, 307, 327, 329, 338, 354], "q = (1/2, 1/2, 1/2)": [29, 47, 52, 65, 66, 73, 75, 79, 84, 96, 110, 112, 124, 131, 139, 149, 150, 155, 163, 170, 176, 194, 206, 210, 225, 234, 238, 264, 272, 276, 284, 291, 293, 299, 303, 318, 328, 332, 340], "q = (1/2, 1/2, 0)": [35, 43, 47, 65, 68, 76, 77, 83, 83, 95, 101, 110, 120, 121, 142, 145, 148, 162, 174, 179, 181, 194, 196, 200, 224, 238, 253, 267, 269, 276, 277, 287, 292, 297, 318, 318, 328, 335, 337], "q = (1, 0, 1/2)": [36, 45, 46, 59, 61, 63, 67, 70, 81, 95, 101, 121, 130, 133, 137, 141, 154, 159, 163, 176, 183, 189, 196, 205, 214, 232, 240, 272, 276, 278, 280, 289, 291, 293, 307, 311, 324, 340, 344], "q = (0, 0, 1/2)": [49, 54, 54, 61, 64, 68, 72, 78, 82, 89, 97, 114, 124, 129, 138, 138, 152, 159, 164, 179, 181, 188, 191, 206, 212, 233, 235, 276, 278, 283, 290, 293, 293, 302, 305, 309, 325, 332, 340]}, "dispersion_cm-1": {"(ζ, 0, 0)": {"ζ = 0": [0, 0, 0, 60, 62, 70, 71, 76, 89, 91, 112, 123, 125, 128, 134, 150, 157, 162, 168, 177, 186, 189, 198, 201, 212, 225, 232, 264, 268, 269, 282, 284, 297, 300, 305, 327, 327, 335, 357], "ζ = 1/2*": [14, 28, 48, 55, 67, 67, 72, 74, 84, 90, 105, 119, 119, 131, 138, 148, 158, 162, 168, 174, 186, 189, 197, 202, 212, 223, 233, 263, 264, 274, 283, 285, 297, 299, 307, 327, 328, 337, 356], "ζ = 1": [29, 41, 43, 62, 66, 72, 73, 81, 84, 95, 99, 106, 112, 135, 140, 143, 159, 162, 167, 170, 185, 188, 196, 202, 211, 222, 235, 261, 263, 276, 284, 286, 298, 298, 307, 327, 329, 338, 354]}, "(0, ζ, 0)": {"ζ = 0": [0, 0, 0, 60, 62, 69, 71, 76, 89, 89, 114, 116, 123, 125, 134, 146, 157, 162, 169, 173, 188, 197, 201, 212, 224, 225, 262, 264, 267, 268, 284, 288, 297, 300, 301, 324, 327, 335, 338], "ζ = 1/2*": [32, 38, 57, 63, 65, 66, 82, 83, 84, 99, 106, 107, 117, 121, 141, 145, 148, 163, 173, 179, 183, 194, 196, 199, 226, 237, 254, 264, 274, 275, 277, 287, 293, 296, 317, 318, 328, 335, 337], "ζ = 1": [29, 41, 43, 62, 66, 72, 73, 81, 84, 95, 99, 106, 112, 135, 140, 143, 159, 162, 167, 170, 185, 188, 196, 202, 211, 222, 235, 261, 263, 276, 284, 286, 298, 298, 307, 327, 329, 338, 354]}, "(0, 0, ζ)": {"ζ = 0": [0, 0, 0, 60, 62, 70, 71, 76, 89, 90, 112, 116, 123, 125, 134, 157, 157, 162, 168, 173, 186, 190, 201, 211, 212, 225, 232, 264, 268, 282, 284, 296, 297, 300, 305, 327, 330, 335, 339], "ζ = 1/4*": [28, 30, 53, 59, 68, 68, 70, 72, 84, 94, 99, 110, 126, 128, 138, 149, 155, 158, 166, 178, 185, 187, 198, 209, 216, 226, 230, 270, 274, 281, 287, 295, 296, 296, 308, 321, 327, 334, 339], "ζ = 1/2": [49, 54, 54, 61, 64, 68, 72, 78, 82, 89, 97, 114, 124, 129, 138, 138, 152, 159, 164, 179, 181, 188, 191, 206, 212, 233, 235, 276, 278, 283, 290, 293, 293, 302, 305, 309, 325, 332, 340]}}, "density_of_states": {"bin_width_cm-1": 20, "percent_of_modes": [0, 3, 6, 11, 7, 5, 6, 7, 7, 7, 5, 5, 1, 7, 10, 4, 7, 2]}, "mean_frequency_cm-1": 183, "mean_frequency_by_element_cm-1": {"Ba": 87, "Sn": 134, "S": 225}, "debye_temperature_of_the_mean_frequency_K": 351, "widest_gap_cm-1": 0, "zero_point_energy_meV_per_atom": 34.0, "vibrational_free_energy_meV_per_atom": {"50 K": 33, "100 K": 29, "200 K": 10, "298 K": -20, "600 K": -153, "1000 K": -389}, "vibrational_entropy_J_per_K_mol_atoms": {"50 K": 4.4, "100 K": 11.9, "200 K": 24.6, "298 K": 33.4, "600 K": 50.1, "1000 K": 62.7}, "isochoric_heat_capacity_J_per_K_mol_atoms": {"50 K": 7.3, "100 K": 14.7, "200 K": 21.1, "298 K": 23.1, "600 K": 24.4, "1000 K": 24.8}, "isochoric_specific_heat_at_298_K_J_per_g_K": 0.338, "mean_on_site_force_constant_N_per_m": {"Ba": 77, "Sn": 169, "S": 108}, "rms_displacement_along_one_axis_at_298_K_Å": null, "rms_displacement_along_one_axis_at_0_K_Å": null, "rms_displacement_by_axis_at_298_K_Å": null}, "structure": {"cell": {"a": 14.926, "b": 7.628, "c": 6.589, "beta": 108.4}, "sites": [["Ba", "4i", 0.2679, 0, 0.8303], ["Sn", "2a", 0, 0, 0], ["Sn", "4h", 0, 0.2596, 0.5], ["S", "4i", 0.1004, 0, 0.4006], ["S", "4i", 0.386, 0, 0.5208], ["S", "8j", 0.0977, 0.2309, 0.8912]], "relaxed_in": "r²SCAN+rVV10", "starting_structure": "a calculated one from the Alexandria database"}, "ground_state": {"method": "r²SCAN+rVV10", "program": "dft", "energy_above_hull_meV_per_atom": 75, "magnetic_order": "none"}, "notes_on_the_results": {"notes": ["No mode is imaginary at the wavevectors that were calculated. Between them the interpolation dips to 3i cm⁻¹ in a few modes, which is probably its own error.", "The zone's boundary is listed only where a wave doubles the cell. The softest mode there has 62% of its kinetic energy on Sn and 33% on S, and moves the atoms mostly along b.", "The spectrum has no gap wider than 6 cm⁻¹.", "The displacements are unsettled and may be far off, and the sums at 50 to 200 K are less sure than the rest, since they rest on the longest waves, which the interpolation makes too soft.", "The dispersion's lines are in the reciprocal axes of the conventional cell, and run from Γ up to the wave that doubles the primitive cell. A point with * is interpolated, which is least sure for the lowest branches, and can make a real mode imaginary. At ζ = 0 the longitudinal modes have their shift for that direction. Here the interpolation may well make the lowest modes too soft."]}, "run_times": {"this_property": ["r²SCAN+rVV10 single point, 106 runs: from 8 s (13 atoms, 64 k-points) to 27 s (26 atoms, 32 k-points) on 16 vCPUs (AMD EPYC), summing to 28 min.", "r²SCAN DFPT permittivity and Born charges with their ground state (13 atoms, 72 k-points, further k-points of its own for the field's response): 34 s on 16 vCPUs (AMD EPYC).", "phonopy, phonon spectrum and thermal properties from given force constants (13 atoms): 4 s on 4 vCPUs (AMD EPYC).", "phonopy, phonon density of states from given force constants (13 atoms): 3 s on 4 vCPUs (AMD EPYC).", "phonopy, phonon dispersion from given force constants (13 atoms): 2 s on 4 vCPUs (AMD EPYC).", "Together these used 7.6 vCPU-hours."]}}